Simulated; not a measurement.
{"material": "amorphous SiO₂/largely crystalline HfO₂ with an oxide layer of 50% La and 50% W, at 10.9×10¹⁴ cations/cm²", "family": "thinner and thicker dipole layers between amorphous silica and largely crystalline hafnia", "design": {"dopant": "W", "codopant": "La", "share": 50, "cations": 12}, "added_cations_1e14_per_cm2": {"La": 5.44, "W": 5.44}, "method": "Learned potentials made this structure. NEP89 quenched the two films, and PET-MAD relaxed them, and then, with every mass set to 25 u, melted the middle of the stack at 5000 K, held it at 3200 K for 4.5 ps, cooled it to 1400 K in 9 ps and then to 100 K, and relaxed it. r²SCAN at 500 eV (PAW, Γ point, dipole correction) then relaxed it for up to 12 steps, towards 0.12 eV/Å. Atoms tagged 0 stayed where the potentials put them, and those tagged 2 moved as one body. The undoped stacks' and crystalline oxides' values were calculated beforehand in the DFT code, with the same PAW files. A threshold shift is the vacuum step of a blank, which is the same stack with a layer of HfO₂, less this stack's. The blank's layer has as many cations as this one. What HSE06 adds to the blank is taken from a blank with eight. No cell was tested for whether bonds still join the silica to the hafnia.", "check_against_measurements": "At this dose the method failed its check. With La, Al and Y, mean shifts from the blank were 0.37 V off, where predicting no shift gives 0.29, though the three came out in the measured order. From the stack with no layer, which wasn't the check's zero, they were 0.20 V off. The measured values were interpolated or scaled from other doses, and the other elements and quantities are unchecked at this one. Measured with La alone, in other stacks: −55 mV for each 10¹⁴/cm² (Suarez-Segovia et al., IEEE Electron Device Letters), and −0.35 V from a cap of unknown dose (Sato et al., VLSI Symposium 2008). No measured shift was compared for W.", "limits": "There is no silicon channel, gate metal or fixed charge, and the layer was put at the interface by hand. The potentials have no explicit long-range electrostatics. PET-MAD's energies favour large dipoles more than r²SCAN's do, so it probably exaggerates differences between layers. The slab's free faces can set its gap. The melt's height is fixed by an assumed volume for each oxide, which the added thickness mostly repeats.", "note": "This is one small glass. Its step scatters from glass to glass by 0.6 to 1.2 V, depending on the layer, so only the mean of many is a prediction. A state's shares are as the DFT code divides it among the atoms, and another division would give other shares.", "zero_of_the_shifts": "The blank only adds HfO₂ to HfO₂, which should shift nothing, yet its vacuum step lies 0.41 ± 0.05 V from that of the stack with no layer, for an unknown cause. So the zero of these shifts is unsure by about that much, and those from the blank were mostly more negative than the measured ones.", "threshold_shift_of_all_cells_V": {"mean": -0.725, "standard_error": 0.071, "cells": 125, "mean_from_the_stack_with_no_layer": -0.318}, "r2SCAN": {"vacuum_step_hafnia_less_silica_eV": -0.333, "slab_gap_eV": 2.973, "highest_filled_state_shares": {"O": 0.95, "Si": 0.0, "Hf": 0.05, "W": 0.0, "La": 0.0}, "lowest_empty_state_shares": {"O": 0.38, "Si": 0.0, "Hf": 0.02, "W": 0.53, "La": 0.06}, "threshold_shift_V": -1.461, "largest_force_left_eV_per_angstrom": 0.112, "dopants": {"La": {"effective_coordination_number": 5.87, "oxygen_bond_angstrom": 2.457, "share_of_its_oxygens_on_Si": 0.13, "share_of_its_oxygens_on_Hf": 0.71}, "W": {"effective_coordination_number": 4.4, "oxygen_bond_angstrom": 1.83, "share_of_its_oxygens_on_Si": 0.07, "share_of_its_oxygens_on_Hf": 0.66}}, "Si_O_Si_bridges": 45, "oxygens_on_one_Si": 6, "O_O_bonds": 0}, "structure_from_the_learned_potentials": {"cell_angstrom": [10.5, 10.5, 33.0], "elements": "O O O O O O O O O O Si O O Si O Si O Si Si Si O O Si O Si Si O O O O O O O O O Si Si Si Si O O O O Si Si Si Si O O O O O O Si O Si Si Si O Si Si O O O Si O O O O O O O O O Hf O O Hf O O O O Hf Hf O Hf Hf O O O O O O O Hf Hf Hf O O O Hf O O O O Hf O O O O O Hf Hf O O O O Hf O O O Hf Hf O O Hf Hf O O O Hf O Hf O O Hf Hf O Hf O Hf O O O W O O O W O La La O O O O W La O O W O W O O O O O O O O O O O O O La O La O O La W", "tags": "111111010110011001101100110001111110100000001100101011010100010101000000212212122222111121121111122112211112221212222211212122112222211111212211111111111111111111111111111111111111111", "positions_angstrom": [[2.183, 6.14, 12.229], [4.42, 6.94, 13.317], [9.427, 9.971, 11.304], [1.261, 0.486, 10.551], [10.35, 5.119, 11.28], [8.584, 7.749, 17.658], [4.453, 9.65, 7.25], [0.373, 2.16, 14.471], [8.537, 1.467, 6.802], [8.404, 6.803, 11.307], [3.749, 5.752, 12.411], [7.376, 3.233, 5.488], [0.946, 4.693, 7.49], [3.902, 2.629, 12.957], [5.832, 0.097, 11.048], [6.876, 3.673, 9.412], [5.668, 2.308, 7.014], [6.085, 0.433, 12.6], [1.524, 2.092, 10.796], [7.638, 4.477, 6.53], [7.703, 4.518, 10.503], [6.963, 2.115, 9.879], [7.037, 1.801, 6.274], [3.736, 7.984, 9.309], [10.455, 3.156, 13.298], [10.356, 10.27, 10.031], [4.227, 7.091, 6.902], [0.634, 2.072, 7.082], [2.06, 8.692, 7.384], [8.171, 8.53, 13.196], [4.038, 4.252, 12.985], [4.311, 5.777, 10.887], [7.656, 0.548, 12.954], [0.352, 2.481, 11.852], [10.282, 6.945, 13.146], [10.15, 5.696, 7.514], [8.656, 7.037, 12.902], [1.544, 3.213, 7.82], [5.978, 0.838, 9.661], [6.539, 0.26, 5.897], [0.088, 8.867, 9.216], [5.784, 6.479, 8.879], [7.687, 3.846, 8.028], [4.573, 2.698, 8.139], [4.523, 8.474, 12.656], [4.838, 7.079, 10.08], [0.469, 8.68, 7.634], [9.09, 5.178, 6.389], [5.319, 8.088, 11.256], [5.279, 3.87, 9.054], [5.453, 9.644, 13.385], [10.352, 9.984, 6.858], [2.904, 2.174, 11.709], [8.866, 9.954, 12.843], [9.738, 0.863, 8.989], [0.676, 5.732, 12.551], [5.798, 6.813, 7.272], [8.982, 5.53, 10.495], [4.536, 1.378, 9.095], [9.944, 0.983, 7.388], [3.575, 8.362, 7.72], [7.909, 5.939, 13.837], [6.461, 5.6, 6.443], [3.381, 2.015, 14.353], [6.073, 9.755, 7.113], [5.385, 1.904, 12.842], [9.519, 5.755, 9.007], [6.605, 8.215, 6.961], [3.15, 3.108, 7.479], [6.627, 10.364, 8.529], [1.504, 2.949, 9.407], [10.481, 7.232, 7.117], [4.507, 1.333, 25.694], [5.303, 5.619, 19.481], [1.005, 8.054, 27.084], [1.002, 9.308, 25.501], [7.98, 1.737, 17.874], [6.254, 5.47, 25.983], [4.791, 2.346, 22.287], [1.007, 6.583, 25.696], [6.253, 4.095, 27.454], [8.001, 9.31, 25.501], [9.755, 5.472, 25.984], [4.507, 2.803, 27.085], [6.142, 4.822, 23.645], [0.966, 4.208, 23.38], [0.434, 3.558, 20.302], [9.79, 5.286, 23.912], [8.004, 6.586, 25.694], [7.538, 10.342, 21.359], [2.597, 0.168, 23.826], [1.008, 4.057, 25.504], [3.53, 1.759, 17.797], [7.345, 4.373, 21.026], [2.844, 6.492, 21.92], [1.032, 9.436, 23.357], [2.968, 1.141, 22.106], [2.757, 1.655, 27.511], [2.754, 4.096, 27.462], [1.977, 7.729, 23.068], [8.14, 4.446, 23.047], [9.75, 1.656, 27.511], [2.757, 6.907, 27.512], [7.715, 6.447, 22.601], [10.308, 7.133, 19.646], [7.734, 3.478, 19.175], [7.399, 2.44, 15.087], [6.254, 9.347, 27.459], [8.005, 1.338, 25.685], [4.505, 6.585, 25.692], [7.455, 7.188, 20.098], [9.752, 0.22, 25.984], [4.296, 3.914, 23.475], [6.254, 6.904, 27.51], [9.755, 6.906, 27.51], [4.511, 9.309, 25.499], [4.502, 4.058, 25.503], [2.754, 0.221, 25.984], [1.375, 5.081, 21.597], [10.164, 8.679, 21.889], [1.004, 1.333, 25.701], [8.268, 0.573, 19.531], [4.506, 8.054, 27.083], [10.046, 3.427, 22.185], [2.755, 9.347, 27.452], [8.005, 2.804, 27.08], [5.599, 5.694, 17.454], [5.848, 3.492, 18.03], [8.005, 4.062, 25.498], [6.259, 1.653, 27.508], [8.004, 8.055, 27.085], [9.753, 4.098, 27.455], [6.257, 0.218, 25.983], [2.803, 5.32, 23.821], [1.761, 10.116, 21.478], [0.66, 8.894, 20.2], [6.119, 6.01, 21.371], [9.786, 10.307, 23.898], [1.005, 2.806, 27.088], [7.386, 2.412, 22.814], [2.756, 5.468, 25.988], [9.75, 9.348, 27.456], [9.907, 10.024, 19.183], [8.139, 9.798, 15.964], [1.956, 0.912, 17.852], [2.444, 7.375, 20.009], [2.03, 4.71, 19.207], [0.81, 4.502, 13.581], [2.64, 6.212, 18.282], [9.078, 4.324, 15.978], [4.484, 8.922, 19.81], [5.311, 2.281, 16.099], [4.292, 4.92, 21.705], [6.212, 4.673, 15.593], [2.139, 2.3, 20.577], [9.262, 2.261, 20.035], [6.361, 1.147, 22.107], [4.197, 3.424, 19.706], [4.732, 7.514, 21.616], [5.477, 10.25, 16.415], [8.715, 6.604, 18.967], [1.504, 0.296, 16.254], [7.855, 4.252, 14.79], [1.394, 6.787, 17.286], [6.8, 9.602, 18.671], [3.058, 9.128, 12.677], [10.045, 10.261, 13.873], [6.588, 1.906, 20.216], [0.687, 2.097, 18.179], [7.562, 5.322, 18.078], [2.22, 9.954, 18.896], [8.87, 3.544, 13.295], [2.481, 2.801, 23.285], [9.525, 4.726, 19.306], [4.648, 0.214, 21.272], [6.295, 0.14, 23.62], [1.807, 0.201, 13.709], [3.681, 4.967, 17.275], [8.147, 8.781, 23.136], [4.131, 7.348, 17.976], [6.256, 7.475, 16.489], [9.392, 1.312, 15.995], [6.789, 9.148, 16.887]]}, "structure_after_r2SCAN": {"cell_angstrom": [10.5, 10.5, 33.0], "elements": "O O O O O O O O O O Si O O Si O Si O Si Si Si O O Si O Si Si O O O O O O O O O Si Si Si Si O O O O Si Si Si Si O O O O O O Si O Si Si Si O Si Si O O O Si O O O O O O O O O Hf O O Hf O O O O Hf Hf O Hf Hf O O O O O O O Hf Hf Hf O O O Hf O O O O Hf O O O O O Hf Hf O O O O Hf O O O Hf Hf O O Hf Hf O O O Hf O Hf O O Hf Hf O Hf O Hf O O O W O O O W O La La O O O O W La O O W O W O O O O O O O O O O O O O La O La O O La W", "tags": "111111010110011001101100110001111110100000001100101011010100010101000000212212122222111121121111122112211112221212222211212122112222211111212211111111111111111111111111111111111111111", "positions_angstrom": [[2.125, 6.117, 12.283], [4.381, 6.919, 13.294], [9.385, 9.94, 11.276], [1.232, 0.473, 10.558], [10.339, 5.09, 11.285], [8.188, 7.532, 17.508], [4.453, 9.65, 7.25], [0.218, 2.077, 14.464], [8.537, 1.467, 6.802], [8.401, 6.795, 11.272], [3.696, 5.732, 12.403], [7.376, 3.233, 5.488], [0.946, 4.693, 7.49], [3.849, 2.601, 12.924], [5.809, 0.074, 11.03], [6.876, 3.673, 9.412], [5.668, 2.308, 7.014], [6.049, 0.402, 12.583], [1.493, 2.083, 10.793], [7.638, 4.477, 6.53], [7.702, 4.51, 10.501], [6.96, 2.113, 9.879], [7.037, 1.801, 6.274], [3.736, 7.984, 9.309], [10.371, 3.112, 13.306], [10.336, 10.262, 10.029], [4.227, 7.091, 6.902], [0.634, 2.072, 7.082], [2.06, 8.692, 7.384], [8.094, 8.482, 13.144], [3.997, 4.221, 12.944], [4.231, 5.774, 10.866], [7.624, 0.516, 12.927], [0.328, 2.457, 11.86], [10.183, 6.856, 13.194], [10.15, 5.696, 7.514], [8.57, 6.98, 12.884], [1.544, 3.213, 7.82], [5.978, 0.838, 9.661], [6.539, 0.26, 5.897], [0.088, 8.867, 9.216], [5.784, 6.479, 8.879], [7.687, 3.846, 8.028], [4.573, 2.698, 8.139], [4.504, 8.445, 12.63], [4.82, 7.058, 10.077], [0.469, 8.68, 7.634], [9.09, 5.178, 6.389], [5.333, 8.046, 11.25], [5.279, 3.87, 9.054], [5.443, 9.603, 13.361], [10.352, 9.984, 6.858], [2.89, 2.156, 11.658], [8.805, 9.894, 12.804], [9.738, 0.863, 8.989], [0.622, 5.677, 12.596], [5.798, 6.813, 7.272], [8.986, 5.513, 10.493], [4.536, 1.378, 9.095], [9.944, 0.983, 7.388], [3.575, 8.362, 7.72], [7.732, 5.899, 13.754], [6.461, 5.6, 6.443], [3.286, 1.971, 14.294], [6.073, 9.755, 7.113], [5.332, 1.861, 12.84], [9.519, 5.755, 9.007], [6.605, 8.215, 6.961], [3.15, 3.108, 7.479], [6.627, 10.364, 8.529], [1.504, 2.949, 9.407], [10.481, 7.232, 7.117], [4.01, 1.052, 25.467], [4.807, 5.517, 19.284], [0.508, 7.773, 26.857], [0.505, 9.027, 25.273], [7.487, 1.516, 17.646], [5.757, 5.189, 25.756], [4.327, 2.097, 22.048], [0.51, 6.302, 25.469], [5.756, 3.814, 27.226], [7.504, 9.029, 25.274], [9.257, 5.19, 25.756], [4.01, 2.522, 26.858], [5.65, 4.573, 23.418], [0.485, 3.936, 23.142], [0.017, 3.312, 20.05], [9.309, 4.99, 23.686], [7.507, 6.304, 25.466], [7.074, 10.092, 21.119], [2.118, -0.091, 23.601], [0.511, 3.776, 25.277], [3.241, 1.554, 17.684], [6.831, 4.13, 20.806], [2.366, 6.244, 21.702], [0.539, 9.191, 23.134], [2.503, 0.86, 21.872], [2.259, 1.374, 27.284], [2.257, 3.815, 27.235], [1.432, 7.458, 22.813], [7.656, 4.178, 22.842], [9.253, 1.375, 27.284], [2.26, 6.625, 27.284], [7.255, 6.173, 22.405], [9.876, 6.876, 19.518], [7.32, 3.267, 18.995], [7.313, 2.383, 14.988], [5.757, 9.065, 27.232], [7.508, 1.057, 25.458], [4.008, 6.304, 25.465], [7.002, 7.002, 19.941], [9.255, -0.061, 25.757], [3.806, 3.648, 23.253], [5.756, 6.623, 27.283], [9.258, 6.625, 27.282], [4.014, 9.028, 25.272], [4.005, 3.777, 25.275], [2.257, -0.061, 25.756], [0.932, 4.798, 21.349], [9.667, 8.474, 21.65], [0.507, 1.052, 25.473], [7.822, 0.338, 19.314], [4.009, 7.773, 26.856], [9.603, 3.154, 21.928], [2.258, 9.066, 27.225], [7.508, 2.523, 26.853], [5.186, 5.552, 17.254], [5.454, 3.348, 17.9], [7.508, 3.781, 25.271], [5.762, 1.372, 27.281], [7.507, 7.774, 26.858], [9.256, 3.817, 27.228], [5.76, -0.063, 25.756], [2.316, 5.058, 23.589], [1.25, 9.894, 21.274], [0.204, 8.663, 19.983], [5.644, 5.778, 21.202], [9.294, 10.05, 23.678], [0.508, 2.525, 26.861], [6.915, 2.156, 22.594], [2.258, 5.187, 25.761], [9.253, 9.066, 27.229], [9.471, 9.806, 18.959], [7.834, 9.637, 15.835], [1.651, 0.75, 17.794], [2.025, 7.126, 19.783], [1.648, 4.473, 18.974], [0.767, 4.43, 13.601], [2.226, 5.982, 18.043], [8.832, 4.4, 15.958], [4.109, 8.605, 19.618], [5.213, 2.06, 16.031], [3.826, 4.672, 21.494], [5.986, 4.54, 15.457], [1.728, 1.984, 20.251], [8.834, 2.016, 19.79], [5.891, 0.89, 21.871], [3.814, 3.194, 19.55], [4.259, 7.268, 21.491], [5.126, 10.067, 16.171], [8.277, 6.393, 18.817], [1.313, 0.104, 16.18], [7.68, 4.212, 14.718], [0.954, 6.528, 17.06], [6.379, 9.383, 18.448], [3.053, 9.126, 12.619], [9.972, 10.168, 13.853], [6.136, 1.661, 19.998], [0.277, 1.889, 17.945], [7.114, 5.132, 17.954], [1.838, 9.736, 18.769], [8.807, 3.544, 13.264], [2.007, 2.54, 23.01], [9.093, 4.494, 19.127], [4.186, -0.054, 21.042], [5.806, -0.115, 23.383], [1.738, 0.139, 13.693], [3.3, 4.794, 17.017], [7.667, 8.519, 22.906], [3.683, 7.178, 17.707], [5.893, 7.296, 16.277], [9.195, 1.117, 15.9], [6.43, 8.97, 16.663]]}, "run_times": ["melt and quench of 2 cells with the learned potential PET-MAD, 64 runs (183 atoms): 2,870 to 6,989 s each on 4 vCPUs (AMD EPYC, Intel Xeon).", "r²SCAN relaxation, 127 runs (183 atoms): 169 to 1,057 s each on 16 vCPUs (AMD EPYC, Intel Xeon).", "HSE06 single point, 3 runs (183 atoms): 567 to 1,254 s each on 16 vCPUs (AMD EPYC, Intel Xeon)."]}